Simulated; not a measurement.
{"formula": "AlGeTe3", "space_group": "P-31m", "property": "refractive index and optical absorption", "method": {"name": "r²SCAN+rVV10 by independent particles, moved to HSE06's gap, without excitons, local fields, phonons or spin–orbit coupling", "program": "dft", "known_error": "In our tests on 54 crystals with direct gaps over 1.2 eV, it missed the refractive index measured below the gap by 3% on average, while Abbe numbers were about a quarter too high, and absorption near the edge was often only half the measured."}, "notes": ["Local fields would lower the index and the absorption most for light polarised perpendicular to its layers. In our tests on four layered semiconductors, that index less the one within the layers was 0.2 to 0.6 too high, so a large birefringence may be half the real one, and a small one many times too small or of the wrong sign. If p, d or f levels of Te form a band edge, spin–orbit coupling mixes them, which can brighten a weak or forbidden transition, though not one that parity forbids.", "The onsets share the error of HSE06's gap. In our tests on 150 semiconductors to which it gave 1 to 4 eV, HSE06 missed the measured gap by 0.3 eV on average, and was up to about 1 eV too narrow in ionic ones.", "The remaining notes are on the crystal's structure and ground state.", "The gap in r²SCAN+rVV10 is typically 20 to 30% too narrow, by our tests.", "With spin–orbit coupling a gap in r²SCAN+rVV10 is usually too narrow, so it needn't be nearer the real one than the gap without."], "caution": "Some of these results are doubtful; see the notes after them.", "structure": {"cell": {"a": 6.935, "c": 7.166}, "sites": [["Al", "2c", "1/3", "2/3", 0], ["Ge", "2e", 0, 0, 0.1662], ["Te", "6k", 0.3623, 0, 0.2469]], "relaxed_in": "r²SCAN+rVV10", "starting_structure": "a calculated one, made by putting other elements into a structure from the Materials Project or the Crystallography Open Database and relaxing it with the learned potential PET-OMat"}, "values": {"refractive_index_at_long_wavelengths": 3.29, "electronic_permittivity": 10.8, "refractive_index_at_589_nm": 4.23, "refractive_index_at_589_nm_by_polarisation": {"across c": 4.59, "along c": 3.42}, "birefringence_at_long_wavelengths": 0.645, "birefringence_at_589_nm": 1.169, "abbe_number": null, "onset_of_direct_absorption_at_1_per_μm_eV": 1.88, "onset_above_band_gap_eV": 0.22, "onset_of_direct_absorption_at_10_per_μm_eV": 2.14, "direct_absorption_at_589_nm_per_μm": 9.1, "efficiency_of_an_ideal_solar_cell_0.5_μm_thick_by_direct_absorption_percent": 22.1}, "ground_state": {"method": "r²SCAN+rVV10", "program": "dft", "energy_above_hull_meV_per_atom": 0, "magnetic_order": "none"}, "notes_on_the_results": {"notes": ["Every transition is moved up by 0.30 eV, which makes the least direct gap 1.78 eV, as in HSE06. The band gap in HSE06 is 1.66 eV, and without phonons nothing is absorbed between the two.", "The transition across r²SCAN+rVV10's least direct gap, at Γ, is weak: its Kane energy 2|p|²/m is 0.02 eV, as a mean over polarisations (0.02 across c and 0.00 along c). That is summed over the 2 transitions within about 0.03 eV of the lowest. The first transition at that point whose mean Kane energy is 1 eV or more lies 0.27 eV higher.", "The polarisations' onsets lie close together: their spread, from where one reaches 1 per μm to where all do, is 0.02 eV.", "Up to 9 eV, the mean ε₂, smoothed, has peaks of 14 at 2.9 eV, 16 at 4.2 eV and 14 at 5.5 eV.", "Light of 589 nm lies above the direct gap, so the index there is the real part of a complex one, which we haven't tested and which can change fast with the wavelength. The mean index rises by 0.2570 from 656 to 486 nm, for an Abbe number of 12.6, which doesn't count, since the crystal absorbs at or near those wavelengths.", "Sunlight (AM1.5G) offers 23.8 mA/cm² above the band gap of 1.66 eV, of which a film 500 nm thick on a mirror, with no reflection at its front, absorbs 17.8 by direct transitions. With only the radiative loss of a perfect absorber with that gap, a film's efficiency would be 22.1%.", "Spin–orbit coupling, which is left out, narrows the least direct gap by 0.31 eV, and may move the onsets by as much. The absorption at 589 nm could then be much stronger. A solar cell's efficiency could be far from this one."]}, "run_times": {"this_property": ["HSE06 single point with band energies (10 atoms, 4×4×4 k-mesh, bands at 4 k-points): 25 s on 16 vCPUs (AMD EPYC).", "r²SCAN+rVV10 single point with independent-particle optics, 2 runs (10 atoms, 4×4×4 k-mesh): 22 s (1 k-point for the optics, 17 empty bands) and 6.8 min (53 empty bands) on 4 vCPUs (AMD EPYC).", "Together these used 35 vCPU-minutes."]}}